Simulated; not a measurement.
{"formula": "Ca5Au6", "space_group": "Immm", "property": "plasma frequency and Fermi velocity", "method": {"name": "r²SCAN", "program": "The DFT code and BoltzTraP2 26.3.1", "known_error": "In our tests on 28 metals, its plasma frequencies missed the measured ones by 13% in the median and were mostly too high, most of all in the magnets Fe and FeSn, at 1.7 and 2.6 times the measured."}, "notes": ["BoltzTraP2 interpolated the bands from 2236 irreducible k-points. The sums over the Fermi surface are at 300 K, without spin–orbit coupling. The plasma frequency is Drude's, unscreened. All electrons are taken to have one mean free path λ, which isn't calculated. Correlations that make electrons heavier are left out."], "values": {"plasma_frequency_eV": 4.2, "rms_fermi_velocity_1e5_m_per_s": 5.73, "resistivity_times_mean_free_path_1e-16_ohm_m2": 17.4, "lowest_plasma_frequency_eV": 3.91, "highest_plasma_frequency_eV": 4.48, "resistivity_times_mean_free_path_along_best_axis_1e-16_ohm_m2": 16.3, "resistivity_times_mean_free_path_along_worst_axis_1e-16_ohm_m2": 18.8}, "structure": {"cell": {"a": 5.074, "b": 7.349, "c": 15.106}, "sites": [["Ca", "2a", 0, 0, 0], ["Ca", "4i", 0, 0, 0.3615], ["Ca", "4j", 0.5, 0, 0.1761], ["Au", "4h", 0, 0.295, 0.5], ["Au", "8l", 0, 0.2187, 0.1818]], "relaxed_in": "r²SCAN", "starting_structure": "a calculated one from the Alexandria database"}, "ground_state": {"method": "r²SCAN", "program": "dft", "energy_above_hull_meV_per_atom": 114, "magnetic_order": "none"}, "notes_on_the_results": {"notes": ["The plasma frequency is 4.48 eV along b, 4.19 along a and 3.91 along c, with a root mean square of 4.20. On their own k-mesh, these sums have 0.53 states per eV and atom at the Fermi level.", "The resistivity times λ is 16.3 × 10⁻¹⁶ Ω m² along b, 17.2 along a and 18.8 along c, with a harmonic mean of 17.4."]}, "run_times": {"this_property": ["r²SCAN single point with band energies, 11 runs (11 atoms, 160 k-points): from 12 s (bands at 50 k-points) to 1.8 min (bands at 745 k-points) on 16 vCPUs (Intel Xeon), summing to 9.2 min.", "BoltzTraP2, band interpolation and Boltzmann transport, 5 runs (11 atoms, 6 bands): from 7 s (50 irreducible k-points) to 42 s (2,236 irreducible k-points) on 4 vCPUs (AMD EPYC), summing to 75 s.", "Together these used 2.5 vCPU-hours."]}}